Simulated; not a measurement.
{"formula": "PdPt7Ge2Bi2", "space_group": "I4/mmm", "property": "optical response and colour of a metal", "method": {"name": "r²SCAN", "program": "dft", "known_error": "In our tests on 21 metals, its reflectance near 633 nm missed the measured one by 4 percentage points in the median, but by 19 to 28 in copper, TiN and AuAl₂, and in an earlier test by 38 in VN."}, "notes": ["The spectrum is that of independent particles, without local fields or spin–orbit coupling. The free electrons' damping isn't calculated, but taken as 0.1 eV. The transitions between bands are smeared by 0.1 eV, and their lifetimes, which would smooth peaks and dips, are left out.", "A reflectance is a flat surface's at normal incidence, and the colour is that of its mirror reflection in daylight. They and ε are means over polarisations. The film is free-standing and has that mean ε, and the sunlight is AM1.5G. The sphere is far smaller than the wavelength, and a value for a range is a mean over photon energy.", "The lowest plasmon is taken as the first energy at which ε₁ rises through zero with an ε₂ under 2, or under 5 if that zero is sharp."], "structure": {"cell": {"a": 3.922, "c": 30.511}, "sites": [["Pd", "2a", 0, 0, 0], ["Pt", "2b", 0, 0, 0.5], ["Pt", "4e", 0, 0, 0.3039], ["Pt", "8g", 0, 0.5, 0.0669], ["Ge", "4e", 0, 0, 0.3833], ["Bi", "4e", 0, 0, 0.2108]], "relaxed_in": "r²SCAN", "starting_structure": "a calculated one from the Alexandria database"}, "values": {"unscreened_plasma_energy_of_free_electrons_eV": 5.04, "least_unscreened_plasma_energy_over_polarisations_eV": 2.13, "polarisation_of_plasmon_and_onset": "across c", "lowest_plasmon_eV": null, "interband_onset_eV": null, "reflectance_percent": {"450 nm": 62, "550 nm": 66, "633 nm": 69, "650 nm": 70}, "permittivity_at_633_nm": {"ε1": -13, "ε2": 20}, "interband_ε2": {"0.5 eV": 96, "0.75 eV": 60, "1 eV": 49, "1.25 eV": 41, "1.5 eV": 32, "2 eV": 19, "3 eV": 11, "5 eV": 5.8}, "plasmonic_quality_−ε1/ε2_at_633_nm": 0.62, "colour_CIELAB": {"L*": 85, "a*": 0, "b*": 4, "C*": 4}, "sunlight_absorbed_by_an_opaque_piece_percent": 30, "daylight_through_a_10_nm_film_percent": 22, "width_of_hyperbolic_range_eV": 0.0, "absorption_of_a_small_sphere_in_water_um2_per_um3": {"400 to 700 nm": 15, "700 to 1350 nm": 3.2}, "mean_interband_ε2_from_800_to_2500_nm": 52}, "ground_state": {"method": "r²SCAN", "program": "dft", "energy_above_hull_meV_per_atom": 77, "magnetic_order": "none"}, "notes_on_the_results": {"notes": ["The free electrons' plasma energy is 5.04 eV (6.0 across c and 2.1 along c). The plasmon is given for light polarised across c, where the crystal conducts best. That polarisation's ε₁ first rises through zero at 7.61 eV, but with an ε₂ of 3.0 that is too damped to count as a plasmon. With such a loss a zero counts only if its width is under a fifth of its energy, and this one's width is more than that energy. That polarisation has no plasmon up to 24 eV.", "For light polarised across c, the ε₂ of the transitions between bands is already over 1 at 0.3 eV, the lowest energy that is looked at, so no onset is given.", "At 633 nm, by axis, ε is −18 + 19i across c and −1.7 + 24i along c. Depending on the polarisation, it reflects 74% across c and 58% along c, a contrast of 17 points by the unrounded values.", "The absorption of a small sphere of it in water has no strong, clear peak between 0.5 and 5 eV, but rises to 93 μm² per μm³ by 5 eV. The sphere's plasmon needs ε₁ near −3.5 and a small ε₂.", "From 0.86 eV to 1.31 eV, ε₁ is negative for one polarisation and positive for another, and that is the widest of several such stretches. But to count as hyperbolic it has to be larger in size than ε₂ in both, and no such range is 0.05 eV wide. Within that stretch it comes nearest at 1.09 eV, where ε is −40 + 50i across c and 8.7 + 40i along c."]}, "run_times": {"this_property": ["r²SCAN single point with independent-particle optics (12 atoms, 256 k-points, 128-point k-mesh for the optics, 211 bands, k·p interpolation between the k-points): 4.3 min on 4 vCPUs (Intel Xeon)."]}}